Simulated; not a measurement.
{"formula": "Zn3Al2S6", "space_group": "R3", "property": "lattice thermal conductivity", "of": {"temperature_K": 300}, "method": {"name": "the phonons' Boltzmann equation with three-phonon, four-phonon and isotope scattering, and wave-like tunnelling between branches, on forces from r²SCAN", "program": "The DFT code, phono3py 4.13 and FourPhonon 1.3, with our own scripts for the force constants", "known_error": "In our test of r²SCAN near 300 K on 44 crystals that are bonded in three dimensions, it lay typically 13% above single crystals' measured values and 50% above polycrystals', and one in ten was off by a factor of 2."}, "notes": ["The conductivity is a mean over directions, for the perfect lattice as it is at 0 K, whether or not that survives to this temperature.", "The force constants were fitted to the forces in 128 randomly displaced supercells, with Born charges found by perturbation theory with r²SCAN.", "The strongest bonds set the cubic forces' share, which says little of a loosely held atom.", "The carriers' medians are weighted by the heat that each mode carries, and that of the free path needn't be the product of the other two. These medians follow whichever modes still carry the heat, so more scattering can raise them.", "Branches are counted from the lowest at each wavevector.", "The phonons' mesh has 729 wavevectors, and a listed mode's share of the heat is that of all its equivalent wavevectors together. The modes nearest Γ also stand for the longer waves that the mesh misses, so their shares, and those of the lowest frequencies, depend on the mesh.", "Tunnelling between branches is in the conductivity, and is left out of the shares of the heat and of the medians.", "The crystal is taken as perfectly ordered, and any mixing of its elements on one kind of site, as in a solid solution, would usually lower the conductivity, and greatly if their masses differ widely.", "An element's sites are numbered in the order in which the structure lists them.", "Wavevectors q are in the reciprocal axes of the conventional cell.", "The remaining notes are on the crystal's structure and ground state.", "The gap in r²SCAN is typically 20 to 30% too narrow, by our tests."], "structure": {"cell": {"a": 6.558, "c": 18.353}, "sites": [["Zn", "9b", 0.005, 0.3172, 0], ["Al", "3a", 0, 0, 0.1653], ["Al", "3a", 0, 0, 0.5019], ["S", "3a", 0, 0, 0.2898], ["S", "3a", 0, 0, 0.6268], ["S", "3a", 0, 0, 0.9505], ["S", "9b", 0.0148, 0.3352, 0.1276]], "relaxed_in": "r²SCAN", "starting_structure": "a calculated one from the Materials Project"}, "values": {"conductivity_W_per_m_K": 11, "conductivity_by_axis_W_per_m_K": {"a": 12, "b": 12, "c": 11}, "isotopically_pure_conductivity_W_per_m_K": 12, "conductivity_in_100_nm_grains_W_per_m_K": 4.2, "conductivity_by_axis_within_one_100_nm_grain_W_per_m_K": {"a": 4.4, "b": 4.4, "c": 3.7}, "frequency_below_which_heat_is_carried_in_100_nm_grains_cm-1": {"50%": 63, "90%": 137}, "percent_of_heat_by_the_lowest_three_branches_in_100_nm_grains": 74, "lattice_thermal_diffusivity_mm2_per_s": 6.4, "isochoric_heat_capacity_MJ_per_m3_K": 1.75, "heat_carriers": {"median_free_path_nm": 240, "median_speed_km_per_s": 2.8, "median_lifetime_ps": 65, "percent_of_heat_capacity_that_carries_half_the_heat": 0.45}, "frequency_below_which_heat_is_carried_cm-1": {"50%": 41, "90%": 84}, "percent_of_heat_by_frequency_cm-1": {"0 to 20": 11, "20 to 40": 38, "40 to 60": 26, "60 to 80": 14, "80 to 100": 3, "100 to 120": 2, "120 to 140": 2, "over 140": 4}, "percent_of_heat_by_branch": {"1": 34, "2": 32, "3": 24, "4": 1, "5": 1, "6": 0, "7 to 33": 8}, "modes_that_carry_the_most_heat": [{"branch": 3, "at": "q = (1/9, 0, 0)", "equivalent_wavevectors": 6, "frequency_cm-1": 34, "speed_km_per_s": 5.0, "lifetime_ps": 120, "percent_of_heat": 7.6}, {"branch": 1, "at": "q = (1/9, 0, 0)", "equivalent_wavevectors": 6, "frequency_cm-1": 19, "speed_km_per_s": 2.9, "lifetime_ps": 300, "percent_of_heat": 6.3}, {"branch": 2, "at": "q = (1/9, 0, 0)", "equivalent_wavevectors": 6, "frequency_cm-1": 20, "speed_km_per_s": 3.0, "lifetime_ps": 250, "percent_of_heat": 5.4}, {"branch": 3, "at": "q = (0, 1/9, 1/3)", "equivalent_wavevectors": 6, "frequency_cm-1": 47, "speed_km_per_s": 5.0, "lifetime_ps": 65, "percent_of_heat": 3.3}, {"branch": 3, "at": "q = (1/9, 0, 1/3)", "equivalent_wavevectors": 6, "frequency_cm-1": 46, "speed_km_per_s": 4.9, "lifetime_ps": 61, "percent_of_heat": 3.1}, {"branch": 1, "at": "q = (0, 1/9, 1/3)", "equivalent_wavevectors": 6, "frequency_cm-1": 26, "speed_km_per_s": 2.8, "lifetime_ps": 180, "percent_of_heat": 3.0}, {"branch": 1, "at": "q = (1/9, 0, 1/3)", "equivalent_wavevectors": 6, "frequency_cm-1": 26, "speed_km_per_s": 2.8, "lifetime_ps": 180, "percent_of_heat": 2.9}, {"branch": 3, "at": "q = (0, 0, 1/3)", "equivalent_wavevectors": 2, "frequency_cm-1": 37, "speed_km_per_s": 5.9, "lifetime_ps": 82, "percent_of_heat": 2.4}], "heat_capacity_weighted_anharmonic_linewidth_percent_of_frequency": 1.2, "cubic_forces_at_classical_thermal_displacements_percent_of_harmonic": 19, "four_phonon_percent_of_heat_carrying_phonons_scattering": 8, "tunnelling_percent_of_conductivity": 1}, "ground_state": {"method": "r²SCAN", "program": "dft", "energy_above_hull_meV_per_atom": 25, "magnetic_order": "none"}, "notes_on_the_results": {"notes": ["The conductivity would be 9% higher without four-phonon scattering, and 1% lower in the relaxation-time approximation.", "Our own correction for the longest sound waves, which phono3py's mesh samples poorly, gives 18% of the conductivity.", "The grains' walls are taken to scatter every phonon. The conductivity in grains includes 0.13 W/(m K) of tunnelling, which was calculated again with the walls' scattering added to the modes' widths. The values by axis within one grain include tunnelling.", "By the fitted force constants, the lowest optical mode at Γ is 82 cm⁻¹, with 51% of its kinetic energy on Zn, 36% on S (28% on S4) and 13% on Al; and the lowest mode of the waves that double the cell, at q = (0, 0, 3/2), is 56 cm⁻¹, moving the atoms mostly perpendicular to c, with 71% of its kinetic energy on Zn and 28% on S (11% on S3). A mode can be low because its atoms are heavy, so these shares needn't show which atom is held most loosely.", "A separate calculation of its harmonic spectrum, by frozen waves, found no imaginary mode at its own wavevectors."]}, "run_times": {"this_property": ["Drawing of randomly displaced supercells: 1 s on 4 vCPUs (Intel Xeon).", "r²SCAN single point, 132 runs: from 8 s (33 atoms, 12 k-points) to 1.8 min (33 atoms, 24 k-points) on 4 vCPUs, summing to 61 min.", "r²SCAN DFPT permittivity and Born charges with their ground state (11 atoms, 50 k-points, further k-points of its own for the field's response): 68 s on 4 vCPUs (Intel Xeon 6975P-C).", "phono3py and FourPhonon, phonon Boltzmann transport with three-phonon scattering and randomly sampled four-phonon processes, after a fit of force constants to given forces (11 atoms, 729 three-phonon q-points): 4.6 min on 16 vCPUs (AMD EPYC).", "Together these used 5.3 vCPU-hours."]}}